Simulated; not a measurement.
{"film": "amorphous In–Ga–Zn oxide (In:Ga:Zn = 2:1:1)", "defect": "one added H", "method": "Plane-wave PAW DFT in VASP 6.6.1, with the potentials In_d, Ga_d_GW, Zn, O and H, at 450 eV, in a periodic amorphous cell of about 72 metal atoms, made self-consistent at the one k-point (¼, ¼, ¼). Each run begins with a rough one in PBEsol, which in a charged cell gives a BRMIX warning, as it starts from neutral atoms. Every run is a single point at a structure that r²SCAN relaxed in our DFT code, in a cell that a learned potential had quenched. A defect's structure is a minimum from a search about one site. It needn't be the lowest there, nor its charge the stable one. The cell has one defect for about 100 O, and a uniform background cancels any charge. Its O are matched to the perfect film's by the least movement, which also names any vacant site, and a distance from the defect is from the nearest of that site and its H. r²SCAN and LAK are meta-GGAs, and HSE06 is a screened hybrid. A shift is a core electron's binding energy, as XPS sees it, less its element's mean in the perfect cell. An initial-state shift has no hole, and is that of the depth of r²SCAN's 1s level, for the metals too. A shift with the hole comes from the cost in total energy of taking an electron from one atom's O 1s, In 3d, Ga 2p or Zn 2p shell and out of the cell, while the valence electrons relax, without spin, and the atoms and the other core electrons are held. That cost less the 1s level's depth is set against its mean over eight O, or two atoms of that metal, drawn at random from the perfect cell, and the difference is added to the initial-state shift. A defect's cell is aligned with the perfect one on the levels of the half of the atoms that lie furthest from the defect. The atoms described are any hydroxyl's O, the nearest metal to any H on metal and, where electrons are trapped, the nearby metal or pair of metals whose spheres gain most s electrons in r²SCAN. Beside an H, those must also match the metals that hold the electrons in our DFT code. If that leaves no O or no metal, the most changed one is added, which is that within 4 Å whose 1s level the defect moves most, up or down. In, Ga and Zn count as bonded to O within 2.65, 2.35 and 2.5 Å, and to H within 2.45, 2.2 and 2.25, and H to O within 1.3.", "film's_making": "The film is modelled by 8 cubic, periodic and stoichiometric cells of 171 atoms, with no surface and no hydrogen of their own. A learned potential cooled each from a melt, at 10 K/ps from 1,900 to 700 K, at no pressure. r²SCAN relaxed the cells to zero pressure, though a cube keeps a shear stress of about 1 GPa, and aged them: it put a vacancy (neutral, and +2) or a proton at each O, or a hydride beside each metal atom, relaxed, undid that and relaxed again, and kept any form that was over 0.04 eV lower with no O–O or metal–metal bond. A wider search can still find lower ones. A sputtered or ALD film isn't made so, and its structure may differ.", "known_errors": "An initial-state shift can have the wrong sign beside a defect: in our first 450 or so defects, r²SCAN's hole added 0.4 to 1.0 eV at a hydroxyl, and took 0.3 to 1.0 eV from a metal with trapped electrons, 0.2 ± 0.1 from a hydride's metal and 0.1 ± 0.2 from an O beside a vacancy. Beside a charged defect that was alone, with no free carriers, the shifts would be roughly 0.2 eV higher for each positive charge and lower for each negative one, which can be 100% of them, and that isn't added. The few drawn atoms leave the zero of the shifts with a hole unsure by about 0.04 eV, or 8% of a shift of 0.5 eV. In five defects' cells, a cutoff of 600 eV or four k-points moved r²SCAN's shifts by at most 0.01 eV, or 2% of their mean size. Between gases, such shifts were within about 5% of those of PySCF with all electrons, though each metal had only two or three gases. No larger cell was tried, and no second code has repeated a film.", "lab_check": "Against hydroxyls' measured O 1s shifts in eight crystalline hydroxides and oxyhydroxides, r²SCAN's were 14% (0.16 eV) off on average, mostly too small, which passes our bar of 25%. LAK's and HSE06's were 12% off. In amorphous InGaZnO₄, ZnGa₂O₄ and ZnAl₂O₄, seven separations of O 1s from a metal's line, less the same in that metal's own oxide, were 92% (0.23 eV) off in r²SCAN, which misses that bar, though the sources themselves scatter by 0.1 to 0.3 eV. The shifts of metal–metal bonds in GaSe and InSe had the right sign and were 33% too small, but are too few for a test. No shift at a vacancy or a hydride was checked.", "series": "XPS shifts: added H atoms in amorphous In–Ga–Zn oxide (In:Ga:Zn = 2:1:1)", "cell": {"name": "cell 7, site 90", "atoms_with_no_defect": "In36 Ga18 Zn18 O99", "side_Å": 13.11, "film's_density_g/cm³": 6.1}, "charge": "−1", "hydrogen_is": "a hydroxyl", "atoms_within_4_Å_of_the_defect_or_described_below,_by_their_numbers_in_this_cell,_xyz_in_Å": "H 171: 0.00 0.00 0.00; O 157: 0.97 -0.12 0.04; O 163: -2.02 -0.12 0.25; O 142: 0.05 1.56 1.97; In 20: 1.63 1.88 0.48; In 29: 1.26 -1.67 1.65; Zn 56: -1.78 -2.02 0.34; O 90: -1.18 0.99 -2.27; O 78: -0.87 -1.68 2.01; In 19: 1.63 -1.48 -1.76; Ga 39: -2.57 1.05 -1.02; In 2: -1.78 0.35 2.37; O 82: 1.68 -2.75 -0.08; Ga 40: -0.48 -0.55 -3.25; O 109: 1.43 2.65 -1.50; O 154: 2.59 -0.46 2.78; O 141: 3.55 -0.67 -1.42; O 138: -2.03 -3.26 -1.05", "about_this_form": ["Its H is bonded as at charge +1, and metals nearby trap the two further electrons. Except in Ga-rich films with no In, such forms nearly always lie over their site's form at +1 in HSE06, even with the Fermi level at the conduction edge.", "The film doesn't go back once this defect is undone, so its changes include a lasting rearrangement."], "atoms": [{"line": "O 1s of atom 157", "is": "a hydroxyl's O", "neighbours_(and_how_many_O_each_metal_has)": "In at 2.15 Å (5 O), In at 2.25 Å (5 O), In at 2.35 Å (4 O); H at 0.981 Å", "from_the_defect_Å": 0.98, "in_the_perfect_film": "Ga at 1.84 Å (4 O), In at 2.02 Å (5 O), Zn at 2.06 Å (4 O)", "moved_from_there_Å": 2.36, "initial-state_shift_in_r²SCAN_eV": 1.1, "of_which_the_change_from_the_perfect_film_eV": 1.08, "shift_with_the_hole_eV": {"r²SCAN": 1.68, "LAK": 1.82, "HSE06": 1.71}}, {"line": "In 3d of atom 19", "is": "a metal with a share of the trapped electrons", "neighbours": "O at 2.11, 2.11, 2.35 and 2.43 Å; nearest metal Ga at 2.74 Å", "from_the_defect_Å": 2.82, "in_the_perfect_film": "O at 2.02, 2.04, 2.11, 2.16 and 2.45 Å; nearest metal Ga at 3.09 Å", "moved_from_there_Å": 0.37, "s_electrons_gained_in_r²SCAN": 0.12, "initial-state_shift_in_r²SCAN_eV": 0.51, "of_which_the_change_from_the_perfect_film_eV": 0.27, "shift_with_the_hole_eV": {"r²SCAN": 0.03, "LAK": 0.05, "HSE06": 0.0}}, {"line": "Ga 2p of atom 40", "is": "a metal with a share of the trapped electrons", "neighbours": "O at 1.85, 1.87 and 1.96 Å; nearest metal In at 2.74 Å", "from_the_defect_Å": 3.33, "in_the_perfect_film": "O at 1.83, 1.84, 1.84 and 1.90 Å; nearest metal In at 3.19 Å", "moved_from_there_Å": 0.39, "s_electrons_gained_in_r²SCAN": 0.06, "initial-state_shift_in_r²SCAN_eV": 0.32, "of_which_the_change_from_the_perfect_film_eV": 0.47, "shift_with_the_hole_eV": {"r²SCAN": -0.17, "LAK": -0.21, "HSE06": -0.18}}], "other_atoms_within_4_Å": {"columns": "the atom (and its neighbours), its distance from the defect in Å, its initial-state shift in r²SCAN, and the change in that from the perfect film, in eV", "rows": ["O 163 (InGaZn) 2.04 0.18 0.52", "O 142 (In3Ga, was In4) 2.51 -0.16 -0.18", "In 20 (5 O, was 4 O) 2.53 0.31 0.19", "In 29 (5 O) 2.66 0.62 0.28", "Zn 56 (3 O, was 4 O) 2.71 1.26 1.26", "O 90 (InGa2) 2.75 0.42 0.23", "O 78 (In3Zn) 2.76 0.24 0.36", "Ga 39 (4 O) 2.96 0.22 0.20", "In 2 (6 O) 2.99 -0.12 0.13", "O 82 (In3) 3.22 -0.04 -0.07", "O 109 (In3Zn, was In3) 3.37 -0.13 0.20", "O 154 (In3) 3.83 0.24 0.45", "O 141 (InGaZn) 3.88 0.33 -0.06", "O 138 (GaZn2) 3.98 0.91 0.73"]}, "initial-state_shifts_in_r²SCAN_of_the_cell's_98_O_other_than_a_hydroxyl's": {"mean_change_from_the_perfect_film_of_the_9_within_4_Å_eV": 0.24, "greatest_eV": {"here": 0.91, "at_the_same_sites_in_the_perfect_film": 0.89}, "number_over_+0.8_eV": {"here": 1, "at_the_same_sites_in_the_perfect_film": 2}}, "rough_addition_to_the_shifts_beside_the_defect_if_it_were_alone,_with_no_background_or_free_carriers,_as_a_point_charge_in_the_film's_calculated_static_permittivity_eV": -0.19, "mean_seconds_for_one_hole_on_16_vCPUs,_with_the_last_two_starting_from_r²SCAN's_orbitals": {"the start in PBEsol": 237, "r²SCAN": 343, "LAK": 504, "HSE06": 2563}, "run_times": ["r²SCAN ground state, with core levels and field gradients, in VASP, 2 runs (171 to 172 atoms): 432 to 644 s each on 16 vCPUs (AMD EPYC, Intel Xeon).", "single points with a core hole in r²SCAN, then LAK, then HSE06, in VASP, 3 runs (172 atoms): 2,846 to 5,012 s each on 16 vCPUs (AMD EPYC, Intel Xeon).", "LAK ground state, with core levels and field gradients, in VASP (172 atoms): 823 s on 16 vCPUs (AMD EPYC).", "HSE06 ground state, with core levels and field gradients, in VASP (172 atoms): 3,690 s on 16 vCPUs (Intel Xeon)."]}